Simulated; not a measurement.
{"formula": "Ni2TaGa", "space_group": "P6_3/mmc", "property": "orbital make-up of the electronic states", "method": {"name": "r²SCAN, with Löwdin's projections of the states", "program": "our DFT code", "known_error": "In our tests on 61 crystals, our DFT code and VASP agreed within 0.05 eV on a centre and 1 point on a share nine times in ten, but another choice of orbitals often changes a share by 10 to 60% of itself, and typically moves a centre by 0.1 eV, or by 0.3 for an early metal's d and 0.7 for a metal's p."}, "notes": ["Our DFT code projects the states on free atoms' orbitals, made orthogonal by Löwdin's method, and our own script averages over energy, so counts and shares are approximate.", "A shell's centre is the mean energy of the middle 80% of its filled states, over all its element's atoms, and its marks are the means around their 10% and 90% points. Its count includes its share of the bonds, so a formally empty shell has one too.", "Energies are from the Fermi level, and states are counted down to −12 eV, or −17 for Ta 5d, Ga 4s and Ga 4p. A shell may have gaps between its marks, so its centre is a mean and needn't be a level. Weight in a distant band can pull a mark far out, and the centre too.", "Densities of states are of both spins, and are converged to about 5%, except beside narrow peaks and in dips. Those at the Fermi level are averaged over about 0.1 eV, so beside a steep edge they take in its tail.", "The rest of the states lies in shells that aren't named, such as most elements' outer s, or in no orbital, as between the atoms. Most metals' empty p shells aren't projected on, so their neighbours' counts and shares take in part of that weight.", "These states are calculated without spin–orbit coupling, which would split Ta 5d."], "caution": "The crystal's structure or ground state is in some doubt; see the notes after the results.", "structure": {"cell": {"a": 4, "c": 7.663}, "sites": [["Ni", "4f", "1/3", "2/3", 0.5878], ["Ta", "2c", "1/3", "2/3", 0.25], ["Ga", "2a", 0, 0, 0]], "relaxed_in": "r²SCAN", "starting_structure": "a calculated one from the Alexandria database"}, "values": {"filled_shells": {"Ni 3d": {"electrons_per_atom": 8.8, "centre_eV": -2.63, "lower_mark_eV": -4.2, "upper_mark_eV": -1.3}, "Ta 5d": {"electrons_per_atom": 4.0, "centre_eV": -2.98, "lower_mark_eV": -6.0, "upper_mark_eV": -0.7}, "Ga 4s": {"electrons_per_atom": 1.2, "centre_eV": -7.79, "lower_mark_eV": -9.7, "upper_mark_eV": -3.4}, "Ga 4p": {"electrons_per_atom": 2.7, "centre_eV": -3.78, "lower_mark_eV": -6.8, "upper_mark_eV": -0.8}}, "states_at_the_fermi_level_per_eV_per_atom": 0.57, "mean_states_per_eV_per_atom_in_ranges_from_the_fermi_level": {"−1.5 to 0 eV": 0.63, "−0.3 to 0 eV": 0.39, "0 to 0.3 eV": 0.65, "0 to 1.5 eV": 0.41}, "shares_at_the_fermi_level_percent": {"Ni 3d": 50, "Ta 5d": 34, "Ga 4p": 13, "the rest": 3}, "states_at_the_fermi_level_per_eV_per_atom_of_its_element": {"Ni 3d": 0.56, "Ta 5d": 0.76, "Ga 4s": 0.009, "Ga 4p": 0.31}}, "ground_state": {"method": "r²SCAN", "program": "our DFT code", "energy_above_hull_meV_per_atom": 0, "magnetic_order": "ferromagnetic", "kind_of_order_is_decided_in_this_method": false}, "notes_on_the_results": {"notes": ["Within 1.5 eV of the Fermi level the density of states, per eV and atom and averaged over about 0.1 eV, is highest (1.54) at the lower end of that range. Within 1.5 eV of the Fermi level it is lowest (0.18) at +1.10 eV.", "The remaining notes are on the crystal's structure and ground state.", "The magnetic order is undecided, since the lowest states are too close to rank with confidence. DFT often gives a metal weak moments that the real one lacks, so this one's may not be real."]}, "run_times": {"this_property": ["Our DFT code, r²SCAN single point with density of states (8 atoms, 500 k-points, 3,249-point k-mesh for the density of states, spin-polarised): 32 s on 16 vCPUs (AMD EPYC)."]}}